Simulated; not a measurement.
{"formula": "KAl(CO3)(OH)2", "space_group": "Cmcm", "property": "lattice thermal conductivity", "of": {"temperature_K": 300}, "method": {"name": "the phonons' Boltzmann equation with three-phonon, four-phonon and isotope scattering, and wave-like tunnelling between branches, on forces from r²SCAN", "program": "The DFT code, phono3py 4.13 and FourPhonon 1.3, with our own scripts for the force constants", "known_error": "Our test against measurement left out runs that failed such a check."}, "notes": ["The crystal is taken as perfectly ordered, and any mixing of its elements on one kind of site, as in a solid solution, would usually lower the conductivity, and greatly if their masses differ widely.", "An element's sites are numbered in the order in which the structure lists them.", "Wavevectors q are in the reciprocal axes of the conventional cell. After ≡ comes the shortest equivalent one.", "The remaining notes are on the crystal's structure and ground state.", "The gap in r²SCAN is typically 20 to 30% too narrow, by our tests."], "caution": "Some of these results are doubtful; see the notes after them.", "values": {"conductivity_W_per_m_K": null}, "structure": {"cell": {"a": 6.272, "b": 11.956, "c": 5.641}, "sites": [["K", "4c", 0, 0.3419, 0.25], ["Al", "4a", 0, 0, 0], ["H", "8g", 0.2127, 0.5803, 0.25], ["C", "4c", 0, 0.788, 0.25], ["O", "4c", 0, 0.6819, 0.25], ["O", "8f", 0, 0.1584, 0.5505], ["O", "8g", 0.1998, 0.0131, 0.25]], "relaxed_in": "r²SCAN", "starting_structure": "a calculated one from the Materials Project"}, "ground_state": {"method": "r²SCAN", "program": "dft", "energy_above_hull_meV_per_atom": 0, "magnetic_order": "none"}, "notes_on_the_results": {"notes": ["The conductivity isn't settled, since the mesh of phonons is too coarse for it.", "The solution itself came to 4.32 W/(m K), as a mean over directions. That and the figures below may be far off, and count as no values. The force constants were fitted to the forces in 70 randomly displaced supercells, with Born charges found by perturbation theory with r²SCAN.", "By direction, the solution came to 1.51 W/(m K) along a, 1.72 along b and 9.72 along c.", "The heat capacity is 2.23 MJ/(m³ K). In displacements as large as classical thermal motion's, the cubic forces are 15% of the harmonic ones. The strongest bonds set that figure, which says little of a loosely held atom. Over all the modes, most of which carry little heat, the phonons' widths are on average 3.8% of their frequencies, and would be 1.8% without four-phonon scattering. Four-phonon collisions make 25% of the scattering of those that carry the heat.", "Half of the heat is carried by phonons below 66 cm⁻¹, and nine tenths below 431, in a spectrum that reaches 3597 and whose widest gap runs from 1612 to 3525. Half is carried by free paths of over 19 nm, in modes that hold 1.3% of the heat capacity. Half is carried by phonons that are faster than 3.6 km/s, and half by those that live longer than 4.9 ps. These medians follow whichever modes still carry the heat, so more scattering can raise them. Those figures are of the mean over directions. In the worst one, half of the heat is carried by modes that hold 0.29% of the heat capacity, and the carriers' velocities have a median component that way of 1.8 km/s, and their lifetimes a median of 5.9 ps. In the best, those are 1.1%, 3.6 km/s and 4.3 ps.", "By frequency, in steps of 50 cm⁻¹ from zero, the shares of the heat are 19, 48, 6, 2, 3, 2, 2, 3, 7 and 3%, with 5% above 500. By branch, counted from the lowest at each wavevector, the first 6 carry 17, 36, 13, 3, 1 and 1%, and the other 54 together 29%.", "These are the 8 modes with the largest shares of the heat on this mesh of 378 wavevectors, each with its number of equivalent wavevectors, its frequency, speed and lifetime, and their joint share: branch 3 at q = (0, 0, 1/9), ×2, 54 cm⁻¹, 7.5 km/s, 15 ps, 3.2%; branch 2 at q = (1/7, 2/3, 1/9), ×8, 66 cm⁻¹, 5.3 km/s, 8.7 ps, 3.0%; branch 2 at q = (2/7, 1/3, 1/9), ×8, 56 cm⁻¹, 5.6 km/s, 6.5 ps, 2.6%; branch 2 at q = (2/7, 2/3, 1/9), ×8, 64 cm⁻¹, 5.4 km/s, 6.6 ps, 2.3%; branch 2 at q = (3/7, 1/3, 1/9), ×8, 57 cm⁻¹, 6.0 km/s, 5.4 ps, 2.3%; branch 2 at q = (0, 0, 1/9), ×2, 21 cm⁻¹, 3.5 km/s, 46 ps, 2.2%; branch 2 at q = (1/7, 1/3, 1/9), ×8, 53 cm⁻¹, 4.0 km/s, 8.4 ps, 2.1%; branch 2 at q = (0, 2/3, 1/9), ×4, 67 cm⁻¹, 5.2 km/s, 11 ps, 1.9%. The modes nearest Γ also stand for the longer waves that the mesh misses, so their shares, and those of the lowest frequencies, depend on the mesh. The four-phonon rates are sampled at random, so the lifetime and share of a mode that is scattered mostly that way can be far off.", "It would be 55% higher without four-phonon scattering, the same with one isotope of each element, and 3% lower by relaxation times, which treat every collision as resisting the flow. The rise without four-phonon scattering is more than those collisions' share suggests, partly since it rests on modes with little other scattering, which are sampled coarsely. Tunnelling between modes gives 7% of it, or 0.32 W/(m K), which is left out of the shares of the heat above. Our own correction for the longest sound waves, which phono3py's mesh samples poorly, gives 9% of the conductivity. In grains of 100 nm, whose walls scatter every phonon, it is 3.46 W/(m K), or 80% as much. That includes 0.32 W/(m K) of tunnelling, which was calculated again with the walls' scattering added to the modes' widths. Of the heat in those grains, tunnelling aside, half is carried below 76 cm⁻¹ and nine tenths below 441, and the lowest three branches carry 58%. With tunnelling, the conductivity within such a grain is 1.18 W/(m K) along a, 1.33 along b and 7.88 along c. Tunnelling isn't calculated again for the mean values without four-phonon scattering and with one isotope of each element, but is held at 0.32 W/(m K).", "By the fitted force constants, the lowest optical mode at Γ is 87 cm⁻¹, moving the atoms mostly along a, with 62% of its kinetic energy on K and 34% on O (23% on O2 and 11% on O3); and the lowest mode of the waves that double the cell, at the zone-boundary point q = (1, 0, 0) ≡ (0, 1, 0), is 26 cm⁻¹, moving the atoms mostly along a, with 56% of its kinetic energy on O (25% on O3 and 22% on O2), 23% on Al and 18% on K. Under 40 cm⁻¹ the fit can be off by tens of cm⁻¹, and can hide a weak instability. A mode can be low because its atoms are heavy, so these shares needn't show which atom is held most loosely.", "The widths and the four-phonon share may be too high, and the conductivity too low, since the crystal has stiff bonds, with phonons up to 3597 cm⁻¹, and where such bonds swing, as in a molecular ion, this method can overstate four-phonon scattering. Hydrogen's zero-point motion is large, and its effect on the force constants is left out. In our test, r²SCAN gave LiH 1.5 times its measured conductivity, and NaH 3 times a pressed pellet's.", "A separate calculation of its harmonic spectrum, by frozen waves, found no imaginary mode at its own wavevectors."]}, "run_times": {"this_property": ["Drawing of randomly displaced supercells: 2 s on 4 vCPUs (AMD EPYC).", "r²SCAN single point, 58 runs: from 5 s (80 atoms, 4 k-points) to 13 s (100 atoms, 6 k-points) on 16 vCPUs, summing to 8.7 min.", "r²SCAN single point, 16 runs: from 12 s (60 atoms, 4 k-points) to 19 s (60 atoms, 6 k-points) on 4 vCPUs (AMD EPYC), summing to 4.1 min.", "r²SCAN DFPT permittivity and Born charges with their ground state (20 atoms, 48 k-points, further k-points of its own for the field's response): 8 s on 16 vCPUs (AMD EPYC).", "phono3py and FourPhonon, phonon Boltzmann transport with three-phonon scattering and randomly sampled four-phonon processes, after a fit of force constants to given forces (20 atoms, 378 three-phonon q-points): 3.1 min on 16 vCPUs (Intel Xeon).", "Together these used 3.5 vCPU-hours."]}}